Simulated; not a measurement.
{"series": "Capture at the (-4/-5) level of As on a cation's site, in several hosts", "what_changes": "the host", "about": "These values are gathered from the members' own records, and the series may have further members that aren't given here. A pair of members is compared in the methods that have both. The methods disagree on it if two put it in opposite orders, each by more than any stated margin, and it's otherwise too close to tell if one is within that margin. Signs are counted likewise. A percentage is null where the mean size is within the margin. Agreement between methods doesn't show that they're right.", "quantities": [{"quantity": "the level above the valence band, in eV", "methods_and_checks": ["DFT, in supercells of 120 to 224 sites, with the screened hybrid HSE06, r²SCAN with 1/ε∞ of exact exchange (DD-r²SCAN), the middle-range hybrid HISS and plain r²SCAN. Each has its own band edges and its own curves, along the line between the two charges' minima. A small v is a vacancy. HSE06's levels passed their lab check, missing 55 measured ones, mostly in Si, Ge and GaN, by 0.13 eV on average (10% of the gap), while HISS's and r²SCAN's failed it. HSE06's differences within a host missed by 0.14 eV, nearly their own mean size, its only three in oxides were about 0.4 eV too shallow, and no gate oxide or silicon nitride was checked."], "members": [{"member": "As_Hf in monoclinic HfO₂", "note": "-4 is never the stable charge. Its own record has further notes. In As_Hf(-4), As has left its site. In As_Hf(-5), As has left its site.", "HSE06": 4.6, "DD-r²SCAN": 5.11, "HISS": 5.28, "r²SCAN": 3.83}, {"member": "As_Si in β-Si₃N₄", "note": "-4 is never the stable charge. Its own record has further notes. In As_Si(-4), As has left its site. In As_Si(-5), As has left its site.", "HSE06": 5.37, "DD-r²SCAN": 6.06, "HISS": 6.02, "r²SCAN": 4.8}], "agreement": {"margin": 0.03, "all methods": {"on_each_member's_sign": {"agree": 2, "disagree": 0}, "on_each_pair's_order": {"agree": 1, "disagree": 0}}, "DD-r²SCAN against HSE06": {"on_each_member's_sign": {"agree": 2, "disagree": 0}, "on_each_pair's_order": {"agree": 1, "disagree": 0}, "mean_difference": 0.6, "mean_absolute_difference_as_percent_of_the_mean_size": 12.0, "mean_absolute_difference_in_changes_between_members_as_percent_of_their_mean_size": 23.4}, "HISS against HSE06": {"on_each_member's_sign": {"agree": 2, "disagree": 0}, "on_each_pair's_order": {"agree": 1, "disagree": 0}, "mean_difference": 0.665, "mean_absolute_difference_as_percent_of_the_mean_size": 13.3, "mean_absolute_difference_in_changes_between_members_as_percent_of_their_mean_size": 3.9}, "r²SCAN against HSE06": {"on_each_member's_sign": {"agree": 2, "disagree": 0}, "on_each_pair's_order": {"agree": 1, "disagree": 0}, "mean_difference": -0.67, "mean_absolute_difference_as_percent_of_the_mean_size": 13.4, "mean_absolute_difference_in_changes_between_members_as_percent_of_their_mean_size": 26.0}}}, {"quantity": "the mean of the two charges' relaxation energies, in eV", "methods_and_checks": ["DFT, in supercells of 120 to 224 sites, with the screened hybrid HSE06, r²SCAN with 1/ε∞ of exact exchange (DD-r²SCAN), the middle-range hybrid HISS and plain r²SCAN. Each has its own band edges and its own curves, along the line between the two charges' minima. A small v is a vacancy. These missed their lab check: 20 in HSE06, mostly in GaN, were too large by 0.17 eV on average (53% of their mean), as an offset and not a factor, though changes within a host were good to 28%."], "members": [{"member": "As_Hf in monoclinic HfO₂", "note": "-4 is never the stable charge. Its own record has further notes. In As_Hf(-4), As has left its site. In As_Hf(-5), As has left its site.", "HSE06": 0.87, "DD-r²SCAN": 0.89, "HISS": 0.92, "r²SCAN": 0.82}, {"member": "As_Si in β-Si₃N₄", "note": "-4 is never the stable charge. Its own record has further notes. In As_Si(-4), As has left its site. In As_Si(-5), As has left its site.", "HSE06": 1.1, "DD-r²SCAN": 1.15, "HISS": 1.18, "r²SCAN": 1.05}], "agreement": {"margin": 0.03, "all methods": {"on_each_member's_sign": {"agree": 2, "disagree": 0}, "on_each_pair's_order": {"agree": 1, "disagree": 0}}, "DD-r²SCAN against HSE06": {"on_each_member's_sign": {"agree": 2, "disagree": 0}, "on_each_pair's_order": {"agree": 1, "disagree": 0}, "mean_difference": 0.035, "mean_absolute_difference_as_percent_of_the_mean_size": 3.6, "mean_absolute_difference_in_changes_between_members_as_percent_of_their_mean_size": 13.0}, "HISS against HSE06": {"on_each_member's_sign": {"agree": 2, "disagree": 0}, "on_each_pair's_order": {"agree": 1, "disagree": 0}, "mean_difference": 0.065, "mean_absolute_difference_as_percent_of_the_mean_size": 6.6, "mean_absolute_difference_in_changes_between_members_as_percent_of_their_mean_size": 13.0}, "r²SCAN against HSE06": {"on_each_member's_sign": {"agree": 2, "disagree": 0}, "on_each_pair's_order": {"agree": 1, "disagree": 0}, "mean_difference": -0.05, "mean_absolute_difference_as_percent_of_the_mean_size": 5.1, "mean_absolute_difference_in_changes_between_members_as_percent_of_their_mean_size": 0.0}}}, {"quantity": "the classical barrier to capturing an electron, in eV, where the level is in the gap and the curves give one under 2.5", "methods_and_checks": ["DFT, in supercells of 120 to 224 sites, with the screened hybrid HSE06, r²SCAN with 1/ε∞ of exact exchange (DD-r²SCAN), the middle-range hybrid HISS and plain r²SCAN. Each has its own band edges and its own curves, along the line between the two charges' minima. A small v is a vacancy. These missed their lab check: half of 16 in HSE06 were 0.12 to 2.3 eV where the measured activation energy is under 0.09, so a high one doesn't show that the real capture is slow."], "members": [{"member": "As_Hf in monoclinic HfO₂", "note": "-4 is never the stable charge. Its own record has further notes. In As_Hf(-4), As has left its site. In As_Hf(-5), As has left its site.", "HSE06": 0.02, "HISS": 0.04, "r²SCAN": 0.0}, {"member": "As_Si in β-Si₃N₄", "note": "-4 is never the stable charge. Its own record has further notes. In As_Si(-4), As has left its site. In As_Si(-5), As has left its site.", "DD-r²SCAN": 0.05}]}]}